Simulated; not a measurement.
{"formula": "KVO(PO4)", "space_group": "P2_12_12_1", "property": "magnetic ordering temperature, exchange couplings and magnons", "method": {"name": "r²SCAN+U (U = 1 eV on V) fit to collinear orders' energies, with a classical Monte Carlo", "program": "The DFT code and UppASD 6.0.2", "known_error": "On oxides and fluorides with a U it was mostly too low, and came within a quarter of the measured ordering temperature for 7 of 9 in our first test but only 1 of 11 in a second, where it gave 0.1 to 2 times the measured one, and it was far too high for a ferromagnetic iodide."}, "notes": ["These values belong to the calculated collinear order, which may well not be the real one, and another order would have others.", "The couplings are from the energies of collinear orders, with the relaxed crystal held. 14 runs were made, in cells of up to 64 atoms. The k-meshes have 12 to 24 points.", "The Curie–Weiss temperature is much rougher than an ordering temperature, and can have the wrong sign where couplings compete.", "A coupling's neighbours are the number of such pairs that an atom of its first site has, on average.", "With the same couplings, quantum spins S would have mean-field and Curie–Weiss temperatures (S + 1)/S times as large as these classical ones.", "With a U the couplings and magnons may still be too strong. Classical spins order too low, which can hide that in the temperature.", "The remaining notes are on the crystal's structure and ground state.", "r²SCAN+U can choose the wrong magnetic order, or give one to a crystal that really has none.", "A U can give moments to a compound with one d electron that really has none, as it does the metal SrVO₃, and VO₂, whose ions really pair."], "caution": "The crystal's structure or ground state is in some doubt; see the notes after the results.", "values": {"curie_temperature_K": 3.1, "mean_field_temperature_K": 4.8, "curie_weiss_temperature_K": 4.8, "model_keeps_the_order": true, "magnon_bandwidth_meV": 4.8, "spin_wave_stiffness_meV_Å2": 7.9, "exchange_stiffness_pJ_per_m": 0.03, "mean_spins_with_what_they_induce_μB": {"V": 1.0}, "chief_couplings": [{"pair": "V–V", "distance_Å": 4.69, "neighbours": 2, "J_meV": 0.02}, {"pair": "V–V", "distance_Å": 4.75, "neighbours": 2, "J_meV": 0.24}, {"pair": "V–V", "distance_Å": 5.11, "neighbours": 2, "J_meV": 0.0}, {"pair": "V–V", "distance_Å": 6.24, "neighbours": 2, "J_meV": 0.35}, {"pair": "V–V", "distance_Å": 6.86, "neighbours": 2, "J_meV": 0.0}, {"pair": "V–V", "distance_Å": 7.16, "neighbours": 2, "J_meV": 0.0}, {"pair": "V–V", "distance_Å": 7.33, "neighbours": 2, "J_meV": 0.0}]}, "structure": {"cell": {"a": 7.327, "b": 7.65, "c": 8.369}, "sites": [["K", "4a", 0.1163, 0.0366, 0.2399], ["V", "4a", 0.1165, 0.4452, 0.8842], ["P", "4a", 0.1226, 0.3122, 0.5956], ["O", "4a", 0.0305, 0.9119, 0.814], ["O", "4a", 0.0673, 0.1249, 0.5564], ["O", "4a", 0.0836, 0.3075, 0.0243], ["O", "4a", 0.1775, 0.402, 0.4388], ["O", "4a", 0.2233, 0.6773, 0.2226]], "relaxed_in": "r²SCAN+U (U = 1 eV on V)", "starting_structure": "a calculated one from the Materials Project"}, "ground_state": {"method": "r²SCAN+U", "program": "dft", "energy_above_hull_meV_per_atom": 26, "magnetic_order": "ferromagnetic", "kind_of_order_is_decided_in_this_method": false}, "notes_on_the_results": {"notes": ["They are fitted to E = −Σ J e·e over pairs of unit vectors, so a positive J favours parallel spins. There are 7 couplings, out to 7.3 Å, which take in those of longer bonds. The fit misses the energies by 0.00 meV per spin, where those energies span 1.2 meV per spin.", "All of one atom's couplings add up to: V +1.25 meV.", "In the model this order is stable against every small turn, so no spiral, canting or other order lies lower.", "The magnons are from linear spin-wave theory without anisotropy. Their stiffness is the geometric mean of three principal values that run from 5.8 to 10 meV Å².", "The remaining notes are on the crystal's structure and ground state.", "The crystal lies 26 meV per atom above another structure of this formula, a measured one (COD 1001464) in space group Pna2_1.", "The magnetic order is undecided, since the lowest states are too close to rank with confidence.", "The gap depends on the order: in r²SCAN+U and on the same k-points, another state, with opposed spins and no net moment, has a gap that is 0.08 eV wider."]}, "run_times": {"this_property": ["r²SCAN+U single point, 13 runs (spin-polarised): from 22 s (32 atoms, 24 k-points) to 47 s (64 atoms, 12 k-points) on 16 vCPUs (AMD EPYC), summing to 7.6 min.", "r²SCAN+U single point (32 atoms, 24 k-points, spin-polarised): 58 s on 4 vCPUs (AMD EPYC).", "UppASD, classical Heisenberg Monte Carlo temperature scan with the model's ground state and spin waves (4 spins and 28 couplings per cell, supercells of some thousands of spins): 15 s on 16 vCPUs (Intel Xeon).", "Together these used 2.1 vCPU-hours."]}}